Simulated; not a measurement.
{"formula": "Ba6MgIn2", "space_group": "C2/m", "property": "magnetic ground state among collinear orders", "method": {"name": "r²SCAN", "program": "dft", "known_error": "On metals with no moment on V to Ni or in an f shell in our tests, it told rightly whether a magnet has a net moment or is an antiferromagnet in 4 of 7, gave moments to 7 of 18 that have no magnetic order, and made weak magnets' moments several times too large. Its competing phases and elements may have used any of our builds. Put on one zero, their energies agreed within 0.13 meV per atom in nine of ten, but about one magnetic run in fifty ended in another state."}, "notes": ["The moments are spins alone, and a site's is that within a sphere whose radius is about 0.4 of its atom's shortest bond.", "A label such as Ba1 counts that element's sites, in the structure's order.", "The polarisation is averaged over about 0.1 eV."], "caution": "Some of these results are doubtful; see the notes after them.", "structure": {"cell": {"a": 9.288, "b": 10.819, "c": 9.309, "beta": 111.43}, "sites": [["Ba", "4i", 0.1875, 0, 0.454], ["Ba", "8j", 0.0618, 0.3112, 0.8084], ["Mg", "2a", 0, 0, 0], ["In", "4i", 0.2217, 0, 0.8419]], "relaxed_in": "r²SCAN", "starting_structure": "a calculated one from the Alexandria database"}, "values": {"magnetic_order": "ferromagnetic", "kind_of_order_is_decided_in_this_method": false, "net_moment_μB_per_formula_unit": 1.88, "magnetisation_T": 0.05, "site_moments_μB": {"Ba1": 0.07, "Ba2": 0.08, "Mg": 0.06, "In": -0.06}, "spin_polarisation_at_fermi_level_percent": 51, "list_of_orders": [{"order": "parallel spins", "energy_meV_per_magnetic_atom": 0}, {"order": "parallel spins with another filling of the orbitals", "energy_meV_per_magnetic_atom": 8.9}, {"order": "no moments", "energy_meV_per_magnetic_atom": 22}]}, "ground_state": {"method": "r²SCAN", "program": "dft", "energy_above_hull_meV_per_atom": 41}, "notes_on_the_results": {"notes": ["A rougher run with slight opposed spins ended close enough in energy to parallel spins that those may not be the lowest, so the kind of order isn't decided.", "By their coarse meshes of k-points, the list's energies can be several meV off.", "DFT often gives a metal weak moments that the real one lacks, so this one's may not be real.", "This is the lowest state found from seven collinear starts. The list's distances and energies, per Ba or Mg or In atom, are from rougher runs with fewer k-points, on the structure relaxed from parallel spins. With the two compared states relaxed and with the full k-points, the best other state lies 22 meV per Ba or Mg or In atom higher. One rougher run, whose opposed spins are slight within the atomic spheres, ended 6.3 meV per Ba or Mg or In atom above parallel spins, and isn't counted among the other states. So parallel spins may lead by less or not at all."]}}